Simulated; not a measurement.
{"series": "dissociative adsorption, as the crystal changes (reaction: PH₂C(CH₃)₃(g) → PHC(CH₃)₃* + H*; face: (110); cover of the other sites: none; site: two bonded surface atoms)", "what_changes": "the crystal", "about": "These values are gathered from the members' own records, and the series may have further members that aren't given here. A pair of members is compared in the methods that have both. The methods disagree on it if two put it in opposite orders, each by more than any stated margin, and it's otherwise too close to tell if one is within that margin. Signs are counted likewise. A percentage is null where the mean size is within the margin. Agreement between methods doesn't show that they're right.", "quantities": [{"quantity": "the barrier from the lowest earlier minimum on the surface to the saddle, in eV", "methods_and_checks": ["Plane-wave PAW DFT on slabs in VASP 6.6.1, with no zero-point terms. A learned potential proposed the structures, r²SCAN+rVV10 converged them, and any other method is a single point on those. This sort of step missed our check against measurements. Against 3 measured activation energies of hydrides' and HCl's sticking on Si(001) and Ge(001), with zero-point terms added and the lowest of our mechanisms for each, r²SCAN+rVV10 was off by 0.33 eV on average (98% of their mean size), and too low in each. On the same structures the error was 0.26 eV (77%) in HSE06-D3(BJ), 0.21 eV (62%) in rev-vdW-DF2, 0.19 eV (57%) in RPBE. An apparent activation energy of sticking is only a rough measure of the saddle's energy from the gas. These checks, and any counts of repeated searches, are from calculations in our DFT code, another code. On our DFT code's structures for 81 cases, VASP's barriers and energies differed from that code's by a mean 0.016 eV in r²SCAN+rVV10 (1.4% of their mean size), by 0.009 eV or less in HSE06-D3(BJ) and RPBE (under 1%), and by 0.031 eV in rev-vdW-DF2 (3%). In the 38 quickest of 64 cases that were repeated whole, r²SCAN+rVV10's values differed by a median 0.013 eV (1%). But three of those searches ended with another path or site, and had values up to fourfold, or 1.5 eV, apart. RPBE has no dispersion term, so can put a state that dispersion binds, as it does a large adsorbed molecule, far too high. The methods' agreement is therefore also counted without it."], "members": [{"member": "AlAs, at two bonded surface atoms (bare Al and bare As)", "note": "In its lowest product a fragment is also bonded to a further atom of the surface, and other members may have missed such a form. Its reaction energy is for the product in which PHC(CH₃)₃ goes to the As atom and H to the Al atom, and its other values are for a path on which PHC(CH₃)₃ goes to the Al atom and H to the As atom.", "r²SCAN+rVV10": 1.48, "HSE06-D3(BJ)": 1.54, "rev-vdW-DF2": 1.41, "RPBE": 1.41}, {"member": "GaP, at two bonded surface atoms (bare Ga and bare P)", "note": "Its reaction energy is for the product in which PHC(CH₃)₃ goes to the P atom and H to the Ga atom, and its other values are for a path on which PHC(CH₃)₃ goes to the Ga atom and H to the P atom.", "r²SCAN+rVV10": 1.33, "HSE06-D3(BJ)": 1.4, "rev-vdW-DF2": 1.25, "RPBE": 1.22}, {"member": "InP, at two bonded surface atoms (bare In and bare P)", "r²SCAN+rVV10": 1.33, "HSE06-D3(BJ)": 1.4, "rev-vdW-DF2": 1.27, "RPBE": 1.2}], "agreement": {"margin": 0.03, "all methods but RPBE": {"on_each_member's_sign": {"agree": 3, "disagree": 0}, "on_each_pair's_order": {"agree": 2, "disagree": 0, "too_close_to_tell": 1}}, "all methods": {"on_each_member's_sign": {"agree": 3, "disagree": 0}, "on_each_pair's_order": {"agree": 2, "disagree": 0, "too_close_to_tell": 1}}, "HSE06-D3(BJ) against r²SCAN+rVV10": {"on_each_member's_sign": {"agree": 3, "disagree": 0}, "on_each_pair's_order": {"agree": 2, "disagree": 0, "too_close_to_tell": 1}, "mean_difference": 0.0667, "mean_absolute_difference_as_percent_of_the_mean_size": 4.8, "mean_absolute_difference_in_changes_between_members_as_percent_of_their_mean_size": 6.7}, "rev-vdW-DF2 against r²SCAN+rVV10": {"on_each_member's_sign": {"agree": 3, "disagree": 0}, "on_each_pair's_order": {"agree": 2, "disagree": 0, "too_close_to_tell": 1}, "mean_difference": -0.07, "mean_absolute_difference_as_percent_of_the_mean_size": 5.1, "mean_absolute_difference_in_changes_between_members_as_percent_of_their_mean_size": 13.3}, "RPBE against r²SCAN+rVV10": {"on_each_member's_sign": {"agree": 3, "disagree": 0}, "on_each_pair's_order": {"agree": 2, "disagree": 0, "too_close_to_tell": 1}, "mean_difference": -0.103, "mean_absolute_difference_as_percent_of_the_mean_size": 7.5, "mean_absolute_difference_in_changes_between_members_as_percent_of_their_mean_size": 40.0}}}, {"quantity": "the largest rise on the whole way from the reactants to the products, any desorption included, in eV", "methods_and_checks": ["Plane-wave PAW DFT on slabs in VASP 6.6.1, with no zero-point terms. A learned potential proposed the structures, r²SCAN+rVV10 converged them, and any other method is a single point on those. This sort of step missed our check against measurements. Against 3 measured activation energies of hydrides' and HCl's sticking on Si(001) and Ge(001), with zero-point terms added and the lowest of our mechanisms for each, r²SCAN+rVV10 was off by 0.33 eV on average (98% of their mean size), and too low in each. On the same structures the error was 0.26 eV (77%) in HSE06-D3(BJ), 0.21 eV (62%) in rev-vdW-DF2, 0.19 eV (57%) in RPBE. An apparent activation energy of sticking is only a rough measure of the saddle's energy from the gas. These checks, and any counts of repeated searches, are from calculations in our DFT code, another code. On our DFT code's structures for 81 cases, VASP's barriers and energies differed from that code's by a mean 0.016 eV in r²SCAN+rVV10 (1.4% of their mean size), by 0.009 eV or less in HSE06-D3(BJ) and RPBE (under 1%), and by 0.031 eV in rev-vdW-DF2 (3%). In the 38 quickest of 64 cases that were repeated whole, r²SCAN+rVV10's values differed by a median 0.013 eV (1%). But three of those searches ended with another path or site, and had values up to fourfold, or 1.5 eV, apart. RPBE has no dispersion term, so can put a state that dispersion binds, as it does a large adsorbed molecule, far too high. The methods' agreement is therefore also counted without it."], "members": [{"member": "AlAs, at two bonded surface atoms (bare Al and bare As)", "note": "In its lowest product a fragment is also bonded to a further atom of the surface, and other members may have missed such a form. Its reaction energy is for the product in which PHC(CH₃)₃ goes to the As atom and H to the Al atom, and its other values are for a path on which PHC(CH₃)₃ goes to the Al atom and H to the As atom.", "r²SCAN+rVV10": 1.48, "HSE06-D3(BJ)": 1.54, "rev-vdW-DF2": 1.41, "RPBE": 1.41}, {"member": "GaP, at two bonded surface atoms (bare Ga and bare P)", "note": "Its reaction energy is for the product in which PHC(CH₃)₃ goes to the P atom and H to the Ga atom, and its other values are for a path on which PHC(CH₃)₃ goes to the Ga atom and H to the P atom.", "r²SCAN+rVV10": 1.33, "HSE06-D3(BJ)": 1.4, "rev-vdW-DF2": 1.25, "RPBE": 1.22}, {"member": "InP, at two bonded surface atoms (bare In and bare P)", "r²SCAN+rVV10": 1.33, "HSE06-D3(BJ)": 1.4, "rev-vdW-DF2": 1.27, "RPBE": 1.2}], "agreement": {"margin": 0.03, "all methods but RPBE": {"on_each_member's_sign": {"agree": 3, "disagree": 0}, "on_each_pair's_order": {"agree": 2, "disagree": 0, "too_close_to_tell": 1}}, "all methods": {"on_each_member's_sign": {"agree": 3, "disagree": 0}, "on_each_pair's_order": {"agree": 2, "disagree": 0, "too_close_to_tell": 1}}, "HSE06-D3(BJ) against r²SCAN+rVV10": {"on_each_member's_sign": {"agree": 3, "disagree": 0}, "on_each_pair's_order": {"agree": 2, "disagree": 0, "too_close_to_tell": 1}, "mean_difference": 0.0667, "mean_absolute_difference_as_percent_of_the_mean_size": 4.8, "mean_absolute_difference_in_changes_between_members_as_percent_of_their_mean_size": 6.7}, "rev-vdW-DF2 against r²SCAN+rVV10": {"on_each_member's_sign": {"agree": 3, "disagree": 0}, "on_each_pair's_order": {"agree": 2, "disagree": 0, "too_close_to_tell": 1}, "mean_difference": -0.07, "mean_absolute_difference_as_percent_of_the_mean_size": 5.1, "mean_absolute_difference_in_changes_between_members_as_percent_of_their_mean_size": 13.3}, "RPBE against r²SCAN+rVV10": {"on_each_member's_sign": {"agree": 3, "disagree": 0}, "on_each_pair's_order": {"agree": 2, "disagree": 0, "too_close_to_tell": 1}, "mean_difference": -0.103, "mean_absolute_difference_as_percent_of_the_mean_size": 7.5, "mean_absolute_difference_in_changes_between_members_as_percent_of_their_mean_size": 40.0}}}, {"quantity": "the saddle's energy from the gas, in eV", "methods_and_checks": ["Plane-wave PAW DFT on slabs in VASP 6.6.1, with no zero-point terms. A learned potential proposed the structures, r²SCAN+rVV10 converged them, and any other method is a single point on those. This sort of step missed our check against measurements. Against 3 measured activation energies of hydrides' and HCl's sticking on Si(001) and Ge(001), with zero-point terms added and the lowest of our mechanisms for each, r²SCAN+rVV10 was off by 0.33 eV on average (98% of their mean size), and too low in each. On the same structures the error was 0.26 eV (77%) in HSE06-D3(BJ), 0.21 eV (62%) in rev-vdW-DF2, 0.19 eV (57%) in RPBE. An apparent activation energy of sticking is only a rough measure of the saddle's energy from the gas. These checks, and any counts of repeated searches, are from calculations in our DFT code, another code. On our DFT code's structures for 81 cases, VASP's barriers and energies differed from that code's by a mean 0.016 eV in r²SCAN+rVV10 (1.4% of their mean size), by 0.009 eV or less in HSE06-D3(BJ) and RPBE (under 1%), and by 0.031 eV in rev-vdW-DF2 (3%). In the 38 quickest of 64 cases that were repeated whole, r²SCAN+rVV10's values differed by a median 0.013 eV (1%). But three of those searches ended with another path or site, and had values up to fourfold, or 1.5 eV, apart. RPBE has no dispersion term, so can put a state that dispersion binds, as it does a large adsorbed molecule, far too high. The methods' agreement is therefore also counted without it."], "members": [{"member": "AlAs, at two bonded surface atoms (bare Al and bare As)", "note": "In its lowest product a fragment is also bonded to a further atom of the surface, and other members may have missed such a form. Its reaction energy is for the product in which PHC(CH₃)₃ goes to the As atom and H to the Al atom, and its other values are for a path on which PHC(CH₃)₃ goes to the Al atom and H to the As atom.", "r²SCAN+rVV10": 0.06, "HSE06-D3(BJ)": -0.06, "rev-vdW-DF2": 0.14, "RPBE": 0.91}, {"member": "GaP, at two bonded surface atoms (bare Ga and bare P)", "note": "Its reaction energy is for the product in which PHC(CH₃)₃ goes to the P atom and H to the Ga atom, and its other values are for a path on which PHC(CH₃)₃ goes to the Ga atom and H to the P atom.", "r²SCAN+rVV10": 0.03, "HSE06-D3(BJ)": -0.08, "rev-vdW-DF2": 0.11, "RPBE": 0.92}, {"member": "InP, at two bonded surface atoms (bare In and bare P)", "r²SCAN+rVV10": 0.16, "HSE06-D3(BJ)": 0.04, "rev-vdW-DF2": 0.23, "RPBE": 0.93}], "agreement": {"margin": 0.03, "all methods but RPBE": {"on_each_member's_sign": {"agree": 1, "disagree": 2}, "on_each_pair's_order": {"agree": 2, "disagree": 0, "too_close_to_tell": 1}}, "all methods": {"on_each_member's_sign": {"agree": 1, "disagree": 2}, "on_each_pair's_order": {"agree": 0, "disagree": 0, "too_close_to_tell": 3}}, "HSE06-D3(BJ) against r²SCAN+rVV10": {"on_each_member's_sign": {"agree": 1, "disagree": 1, "too_close_to_tell": 1}, "on_each_pair's_order": {"agree": 2, "disagree": 0, "too_close_to_tell": 1}, "mean_difference": -0.117, "mean_absolute_difference_as_percent_of_the_mean_size": 140.0, "mean_absolute_difference_in_changes_between_members_as_percent_of_their_mean_size": 7.7}, "rev-vdW-DF2 against r²SCAN+rVV10": {"on_each_member's_sign": {"agree": 2, "disagree": 0, "too_close_to_tell": 1}, "on_each_pair's_order": {"agree": 2, "disagree": 0, "too_close_to_tell": 1}, "mean_difference": 0.0767, "mean_absolute_difference_as_percent_of_the_mean_size": 92.0, "mean_absolute_difference_in_changes_between_members_as_percent_of_their_mean_size": 7.7}, "RPBE against r²SCAN+rVV10": {"on_each_member's_sign": {"agree": 2, "disagree": 0, "too_close_to_tell": 1}, "on_each_pair's_order": {"agree": 0, "disagree": 0, "too_close_to_tell": 3}, "mean_difference": 0.837, "mean_absolute_difference_as_percent_of_the_mean_size": 1004.0, "mean_absolute_difference_in_changes_between_members_as_percent_of_their_mean_size": 92.3}}}, {"quantity": "the adsorption energy, in eV", "methods_and_checks": ["Plane-wave PAW DFT on slabs in VASP 6.6.1, with no zero-point terms. A learned potential proposed the structures, r²SCAN+rVV10 converged them, and any other method is a single point on those. This sort of step missed our check against measurements. Against 3 measured activation energies of hydrides' and HCl's sticking on Si(001) and Ge(001), with zero-point terms added and the lowest of our mechanisms for each, r²SCAN+rVV10 was off by 0.33 eV on average (98% of their mean size), and too low in each. On the same structures the error was 0.26 eV (77%) in HSE06-D3(BJ), 0.21 eV (62%) in rev-vdW-DF2, 0.19 eV (57%) in RPBE. An apparent activation energy of sticking is only a rough measure of the saddle's energy from the gas. These checks, and any counts of repeated searches, are from calculations in our DFT code, another code. On our DFT code's structures for 81 cases, VASP's barriers and energies differed from that code's by a mean 0.016 eV in r²SCAN+rVV10 (1.4% of their mean size), by 0.009 eV or less in HSE06-D3(BJ) and RPBE (under 1%), and by 0.031 eV in rev-vdW-DF2 (3%). In the 38 quickest of 64 cases that were repeated whole, r²SCAN+rVV10's values differed by a median 0.013 eV (1%). But three of those searches ended with another path or site, and had values up to fourfold, or 1.5 eV, apart. RPBE has no dispersion term, so can put a state that dispersion binds, as it does a large adsorbed molecule, far too high. The methods' agreement is therefore also counted without it."], "members": [{"member": "AlAs, at two bonded surface atoms (bare Al and bare As)", "note": "In its lowest product a fragment is also bonded to a further atom of the surface, and other members may have missed such a form. Its reaction energy is for the product in which PHC(CH₃)₃ goes to the As atom and H to the Al atom, and its other values are for a path on which PHC(CH₃)₃ goes to the Al atom and H to the As atom.", "r²SCAN+rVV10": -1.42, "HSE06-D3(BJ)": -1.6, "rev-vdW-DF2": -1.26, "RPBE": -0.5}, {"member": "GaP, at two bonded surface atoms (bare Ga and bare P)", "note": "Its reaction energy is for the product in which PHC(CH₃)₃ goes to the P atom and H to the Ga atom, and its other values are for a path on which PHC(CH₃)₃ goes to the Ga atom and H to the P atom.", "r²SCAN+rVV10": -1.3, "HSE06-D3(BJ)": -1.48, "rev-vdW-DF2": -1.14, "RPBE": -0.3}, {"member": "InP, at two bonded surface atoms (bare In and bare P)", "r²SCAN+rVV10": -1.17, "HSE06-D3(BJ)": -1.35, "rev-vdW-DF2": -1.04, "RPBE": -0.27}], "agreement": {"margin": 0.03, "all methods but RPBE": {"on_each_member's_sign": {"agree": 3, "disagree": 0}, "on_each_pair's_order": {"agree": 3, "disagree": 0}}, "all methods": {"on_each_member's_sign": {"agree": 3, "disagree": 0}, "on_each_pair's_order": {"agree": 2, "disagree": 0, "too_close_to_tell": 1}}, "HSE06-D3(BJ) against r²SCAN+rVV10": {"on_each_member's_sign": {"agree": 3, "disagree": 0}, "on_each_pair's_order": {"agree": 3, "disagree": 0}, "mean_difference": -0.18, "mean_absolute_difference_as_percent_of_the_mean_size": 13.9, "mean_absolute_difference_in_changes_between_members_as_percent_of_their_mean_size": 0.0}, "rev-vdW-DF2 against r²SCAN+rVV10": {"on_each_member's_sign": {"agree": 3, "disagree": 0}, "on_each_pair's_order": {"agree": 3, "disagree": 0}, "mean_difference": 0.15, "mean_absolute_difference_as_percent_of_the_mean_size": 11.6, "mean_absolute_difference_in_changes_between_members_as_percent_of_their_mean_size": 12.0}, "RPBE against r²SCAN+rVV10": {"on_each_member's_sign": {"agree": 3, "disagree": 0}, "on_each_pair's_order": {"agree": 2, "disagree": 0, "too_close_to_tell": 1}, "mean_difference": 0.94, "mean_absolute_difference_as_percent_of_the_mean_size": 72.5, "mean_absolute_difference_in_changes_between_members_as_percent_of_their_mean_size": 40.0}}}, {"quantity": "the reaction energy, in eV", "methods_and_checks": ["Plane-wave PAW DFT on slabs in VASP 6.6.1, with no zero-point terms. A learned potential proposed the structures, r²SCAN+rVV10 converged them, and any other method is a single point on those. This sort of step missed our check against measurements. Against 3 measured activation energies of hydrides' and HCl's sticking on Si(001) and Ge(001), with zero-point terms added and the lowest of our mechanisms for each, r²SCAN+rVV10 was off by 0.33 eV on average (98% of their mean size), and too low in each. On the same structures the error was 0.26 eV (77%) in HSE06-D3(BJ), 0.21 eV (62%) in rev-vdW-DF2, 0.19 eV (57%) in RPBE. An apparent activation energy of sticking is only a rough measure of the saddle's energy from the gas. These checks, and any counts of repeated searches, are from calculations in our DFT code, another code. On our DFT code's structures for 81 cases, VASP's barriers and energies differed from that code's by a mean 0.016 eV in r²SCAN+rVV10 (1.4% of their mean size), by 0.009 eV or less in HSE06-D3(BJ) and RPBE (under 1%), and by 0.031 eV in rev-vdW-DF2 (3%). In the 38 quickest of 64 cases that were repeated whole, r²SCAN+rVV10's values differed by a median 0.013 eV (1%). But three of those searches ended with another path or site, and had values up to fourfold, or 1.5 eV, apart. RPBE has no dispersion term, so can put a state that dispersion binds, as it does a large adsorbed molecule, far too high. The methods' agreement is therefore also counted without it."], "members": [{"member": "AlAs, at two bonded surface atoms (bare Al and bare As)", "note": "In its lowest product a fragment is also bonded to a further atom of the surface, and other members may have missed such a form. Its reaction energy is for the product in which PHC(CH₃)₃ goes to the As atom and H to the Al atom, and its other values are for a path on which PHC(CH₃)₃ goes to the Al atom and H to the As atom.", "r²SCAN+rVV10": -0.91, "HSE06-D3(BJ)": -1.12, "rev-vdW-DF2": -0.87, "RPBE": 0.07}, {"member": "GaP, at two bonded surface atoms (bare Ga and bare P)", "note": "Its reaction energy is for the product in which PHC(CH₃)₃ goes to the P atom and H to the Ga atom, and its other values are for a path on which PHC(CH₃)₃ goes to the Ga atom and H to the P atom.", "r²SCAN+rVV10": -1.07, "HSE06-D3(BJ)": -1.25, "rev-vdW-DF2": -0.99, "RPBE": -0.01}, {"member": "InP, at two bonded surface atoms (bare In and bare P)", "r²SCAN+rVV10": -0.89, "HSE06-D3(BJ)": -1.08, "rev-vdW-DF2": -0.81, "RPBE": -0.04}], "agreement": {"margin": 0.03, "all methods but RPBE": {"on_each_member's_sign": {"agree": 3, "disagree": 0}, "on_each_pair's_order": {"agree": 2, "disagree": 0, "too_close_to_tell": 1}}, "all methods": {"on_each_member's_sign": {"agree": 1, "disagree": 1, "too_close_to_tell": 1}, "on_each_pair's_order": {"agree": 1, "disagree": 1, "too_close_to_tell": 1}}, "HSE06-D3(BJ) against r²SCAN+rVV10": {"on_each_member's_sign": {"agree": 3, "disagree": 0}, "on_each_pair's_order": {"agree": 2, "disagree": 0, "too_close_to_tell": 1}, "mean_difference": -0.193, "mean_absolute_difference_as_percent_of_the_mean_size": 20.2, "mean_absolute_difference_in_changes_between_members_as_percent_of_their_mean_size": 16.7}, "rev-vdW-DF2 against r²SCAN+rVV10": {"on_each_member's_sign": {"agree": 3, "disagree": 0}, "on_each_pair's_order": {"agree": 2, "disagree": 0, "too_close_to_tell": 1}, "mean_difference": 0.0667, "mean_absolute_difference_as_percent_of_the_mean_size": 7.0, "mean_absolute_difference_in_changes_between_members_as_percent_of_their_mean_size": 22.2}, "RPBE against r²SCAN+rVV10": {"on_each_member's_sign": {"agree": 1, "disagree": 1, "too_close_to_tell": 1}, "on_each_pair's_order": {"agree": 1, "disagree": 0, "too_close_to_tell": 2}, "mean_difference": 0.963, "mean_absolute_difference_as_percent_of_the_mean_size": 100.7, "mean_absolute_difference_in_changes_between_members_as_percent_of_their_mean_size": 116.7}}}]}